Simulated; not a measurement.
{"formula": "TiW2AlC2", "space_group": "P6_3/mmc", "property": "optical response and colour of a metal", "method": {"name": "r²SCAN", "program": "dft", "known_error": "In our tests on 21 metals, its reflectance near 633 nm missed the measured one by 4 percentage points in the median, but by 19 to 28 in copper, TiN and AuAl₂, and in an earlier test by 38 in VN."}, "notes": ["The spectrum is that of independent particles, without local fields or spin–orbit coupling. The free electrons' damping isn't calculated, but taken as 0.1 eV. The transitions between bands are smeared by 0.1 eV, and their lifetimes, which would smooth peaks and dips, are left out.", "A reflectance is a flat surface's at normal incidence, and the colour is that of its mirror reflection in daylight. They and ε are means over polarisations. The film is free-standing and has that mean ε, and the sunlight is AM1.5G. The sphere is far smaller than the wavelength, and a value for a range is a mean over photon energy. The dip is the lowest clear local minimum from 390 to 750 nm, and its place is only rough.", "The lowest plasmon is taken as the first energy at which ε₁ rises through zero with an ε₂ under 2, or under 5 if that zero is sharp. The strongest peak of energy loss can lie far higher. Over 8 eV ε₁ often grazes zero, so the plasmon can be many eV wide, and another zero could have counted. Its energy hasn't been tested against measurement."], "structure": {"cell": {"a": 2.978, "c": 18.852}, "sites": [["Ti", "2a", 0, 0, 0], ["W", "4f", "1/3", "2/3", 0.1337], ["Al", "2b", 0, 0, 0.25], ["C", "4f", "1/3", "2/3", 0.5681]], "relaxed_in": "r²SCAN", "starting_structure": "a calculated one from the Open Quantum Materials Database"}, "values": {"unscreened_plasma_energy_of_free_electrons_eV": 3.68, "least_unscreened_plasma_energy_over_polarisations_eV": 2.73, "polarisation_of_plasmon_and_onset": "across c", "lowest_plasmon_eV": 23.42, "interband_onset_eV": null, "reflectance_percent": {"450 nm": 45, "550 nm": 47, "633 nm": 49, "650 nm": 49}, "permittivity_at_633_nm": {"ε1": 8.0, "ε2": 19}, "dip_in_reflectance": {"wavelength_nm": 490, "reflectance_percent": 44}, "interband_ε2": {"0.5 eV": 39, "0.75 eV": 21, "1 eV": 24, "1.25 eV": 23, "1.5 eV": 20, "2 eV": 19, "3 eV": 16, "5 eV": 14}, "colour_CIELAB": {"L*": 74, "a*": 2, "b*": 2, "C*": 3}, "sunlight_absorbed_by_an_opaque_piece_percent": 49, "daylight_through_a_10_nm_film_percent": 26, "width_of_hyperbolic_range_eV": 0.0, "absorption_of_a_small_sphere_in_water_um2_per_um3": {"400 to 700 nm": 10, "700 to 1350 nm": 5.3}, "mean_interband_ε2_from_800_to_2500_nm": 24}, "ground_state": {"method": "r²SCAN", "program": "dft", "energy_above_hull_meV_per_atom": 22, "magnetic_order": "none"}, "notes_on_the_results": {"notes": ["The DFT code found the electrons' ground state again for the spectrum, with its own PAW datasets, at the structure that an earlier build had relaxed. Since the spectrum nears the absorption edge of a shell in those datasets' cores, the DFT code then generated new datasets on the fly, with more valence electrons, and repeated the SCF. The spectrum is from those. The spectrum's ε₁ includes, at each photon energy, the part from the empty bands above those that are summed, and from the atoms' cores where their datasets allow that.", "The free electrons' plasma energy is 3.68 eV (4.1 across c and 2.7 along c). The plasmon is given for light polarised across c, where the crystal conducts best. That polarisation's ε₁ first rises through zero at 0.90 eV, but with an ε₂ of 18 that is too damped to count as a plasmon. The lowest zero that is sharp, or has little loss, is the plasmon at 23.42 eV.", "For light polarised across c, the ε₂ of the transitions between bands is already over 1 at 0.3 eV, the lowest energy that is looked at, so no onset is given. A clear window, in which it stays under 1 just above the plasmon, is looked for only where the plasmon lies under 5 eV.", "At 633 nm, by axis, ε is 4.8 + 23i across c and 14 + 13i along c. Depending on the polarisation, it reflects 53% across c and 42% along c, a contrast of 11 points.", "The absorption of a small sphere of it in water has no strong, clear peak between 0.5 and 5 eV, but rises to 37 μm² per μm³ by 5 eV. The sphere's plasmon needs ε₁ near −3.5 and a small ε₂.", "From 5.50 eV to 6.14 eV, ε₁ is negative for one polarisation and positive for another, and that is the widest of several such stretches. But to count as hyperbolic it has to be larger in size than ε₂ in both, and no such range is 0.05 eV wide. Within that stretch it comes nearest at 5.92 eV, where ε is 0.75 + 10i across c and −1.1 + 12i along c."]}, "run_times": {"this_property": ["r²SCAN single point with independent-particle optics (12 atoms, 675 k-points, 80 empty bands, k·p interpolation between the k-points): 48 s on 16 vCPUs (Intel Xeon)."]}}